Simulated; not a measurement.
{"formula": "LaAc3Cr4O12", "space_group": "Pm", "property": "Bader charges", "method": {"name": "r²SCAN+U (U = 1 eV on Cr), with Bader's analysis of the density", "program": "our DFT code", "known_error": "In our tests on over 100 crystals, our DFT code's and VASP's mean charges of an element differed by 0.01 e in the median, and by about 0.3 e at most, in perchlorates, where our DFT code's match a calculation with all the electrons."}, "notes": ["A Bader charge is not an oxidation state: in a salt it's usually smaller, and in an alloy it also counts how the atoms share the space.", "Our own script averages the atoms' charges, and gives any maximum of the density on a bond between two like atoms of a non-metal or metalloid to those atoms.", "The values leave out spin–orbit coupling.", "The remaining notes are on the crystal's structure and ground state.", "In our tests on oxides, the gap in r²SCAN with a U missed measured ones by 0.5 eV on average, and was about as often too wide as too narrow.", "r²SCAN+U can choose the wrong magnetic order, or give one to a crystal that really has none."], "values": {"mean_charges_e": {"La": 2.15, "Cr": 1.85, "Ac": 2.27, "O": -1.36}, "mean_basin_volumes_Å3": {"La": 17.6, "Cr": 7.3, "Ac": 19.4, "O": 11.5}}, "structure": {"cell": {"a": 5.553, "b": 7.842, "c": 5.584, "beta": 90.31}, "sites": [["La", "1a", 0.0089, 0, 0.0008], ["Cr", "2c", 0.0176, 0.2481, 0.5006], ["Cr", "2c", 0.5174, 0.2481, 0.0012], ["Ac", "1a", 0.5136, 0, 0.5021], ["Ac", "1b", 0.0215, 0.5, 0.0015], ["Ac", "1b", 0.5219, 0.5, 0.4972], ["O", "1a", 0.0039, 0, 0.4439], ["O", "1a", 0.5419, 0, 0.0437], ["O", "1b", 0.0319, 0.5, 0.5436], ["O", "1b", 0.502, 0.5, 0.9571], ["O", "2c", 0.2552, 0.2147, 0.7631], ["O", "2c", 0.2755, 0.2641, 0.2589], ["O", "2c", 0.7627, 0.2314, 0.746], ["O", "2c", 0.7741, 0.2788, 0.2446]], "relaxed_in": "r²SCAN+U (U = 1 eV on Cr)", "starting_structure": "a guess, made by putting other elements into another crystal's structure, and relaxing or resizing it with learned potentials"}, "ground_state": {"method": "r²SCAN+U", "program": "our DFT code", "energy_above_hull_meV_per_atom": 4, "magnetic_order": "antiferromagnetic"}, "run_times": {"this_property": ["Our DFT code, r²SCAN+U single point with Bader charges (20 atoms, 150 k-points, spin-polarised): 57 s on 16 vCPUs (AMD EPYC)."]}}